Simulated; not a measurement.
{"series": "The Al adatom on CoAl (CsCl type)", "what_changes": "the face", "about": "These values are gathered from the members' own records, and the series may have further members that aren't given here. A pair of members is compared in the methods that have both. The methods disagree on it if two put it in opposite orders, each by more than any stated margin, and it's otherwise too close to tell if one is within that margin. Signs are counted likewise. A percentage is null where the mean size is within the margin. Agreement between methods doesn't show that they're right.", "quantities": [{"quantity": "its migration barrier in the easiest direction, in eV", "methods_and_checks": ["Plane-wave DFT, on the structures of each member's meta-GGA, which began from a learned potential's search. PBEsol and RPBE are single points. A migration barrier is the highest saddle of the lowest route found on which the defect advances without end, over the lowest form that has the same atoms, which needn't lie on that route. The faces are bare and relaxed, and are ideal cuts unless a note says otherwise. A plane's energy here is the mean of an ideal cut's two sides, so a single face of another plane can be lower. This method missed its lab check. The main method differed from 11 measured barriers of a metal's own adatom, on faces of Al, Cu, Ir, Rh and W, by 22% on average (9 too high), and gave no value for 1 more. Our limit for passing is 20%. Vacancies, formation energies and compounds' faces are unchecked."], "members": [{"member": "(100)"}, {"member": "(110)"}, {"member": "(111)"}, {"member": "(210)"}, {"member": "(211)"}]}, {"quantity": "its activation energy in the easiest direction, with its effective formation from the bulk at the exact composition, in eV", "methods_and_checks": ["Plane-wave DFT, on the structures of each member's meta-GGA, which began from a learned potential's search. PBEsol and RPBE are single points. A migration barrier is the highest saddle of the lowest route found on which the defect advances without end, over the lowest form that has the same atoms, which needn't lie on that route. The faces are bare and relaxed, and are ideal cuts unless a note says otherwise. A plane's energy here is the mean of an ideal cut's two sides, so a single face of another plane can be lower. This method missed its lab check. The main method differed from 11 measured barriers of a metal's own adatom, on faces of Al, Cu, Ir, Rh and W, by 22% on average (9 too high), and gave no value for 1 more. Our limit for passing is 20%. Vacancies, formation energies and compounds' faces are unchecked."], "members": [{"member": "(100)"}, {"member": "(110)"}, {"member": "(210)"}]}]}